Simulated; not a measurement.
{"formula": "NaMnNpBr6", "space_group": "P-31c", "property": "magnetic ground state among collinear orders", "method": {"name": "r²SCAN+U+rVV10 (U = 1.7 eV on Mn)", "program": "dft", "known_error": "On oxides and halides with a U in our tests, it told rightly whether a magnet has a net moment or is an antiferromagnet in 158 of 184, missed measured ordered moments by 0.3 μB on average, and gave an order to 10 of 11 that really have none."}, "notes": ["The moments are spins alone, and a site's is that within a sphere whose radius is about 0.4 of its atom's shortest bond.", "The values with spin–orbit coupling rest on a further run, with no atom moved and the spins started along c. All the others leave it out. A small change in an actinide's spin doesn't show that the coupling matters little.", "A partly filled 5f shell has several states in r²SCAN, and a calculation can end in one that is up to 0.1 eV per atom above the lowest, with another gap and another ranking of the magnetic orders.", "The moments on neptunium are the spins alone, without the orbital moment, which opposes the spin and is usually as large or larger. The real moments on neptunium, and their order, may be quite different, or they may vanish.", "The fillings of the 5f orbitals in these states weren't compared, so some of the difference between them may not be a coupling of the spins.", "r²SCAN puts the filled 5f levels of neptunium too high and the empty ones too low, so the real gap may be much wider than r²SCAN's, as it was by 1.5 to 2 eV in our tests of three dioxides."], "caution": "Some of these results are doubtful; see the notes after them.", "structure": {"cell": {"a": 7.081, "c": 12.82}, "sites": [["Na", "2b", 0, 0, 0], ["Mn", "2c", "1/3", "2/3", 0.25], ["Np", "2d", "2/3", "1/3", 0.25], ["Br", "12i", 0.0217, 0.3594, 0.127]], "relaxed_in": "r²SCAN+U+rVV10 (U = 1.7 eV on Mn)", "starting_structure": "a calculated one from the Alexandria database"}, "values": {"magnetic_order": "antiferromagnetic", "kind_of_order_is_decided_in_this_method": true, "net_moment_μB_per_formula_unit": 0.0, "site_moments_μB": {"Mn": [4.56, -4.56], "Np": [3.76, -3.76]}, "with_spin_orbit": {"sizes_of_spin_moments_μB": {"Mn": 4.56, "Np": 3.62}}, "without_it_on_the_same_k_points": {"sizes_of_spin_moments_μB": {"Mn": 4.56, "Np": 3.76}}, "list_of_orders": [{"order": "the ground state's order (spins opposed in 1/3 of the Mn–Np pairs at 4.11 Å and none at 6.35 Å)", "energy_meV_per_magnetic_atom": -24}, {"order": "spins opposed in all of the Mn–Np pairs at 4.11 Å and none at 6.35 Å", "energy_meV_per_magnetic_atom": -9.3}, {"order": "spins opposed in all of the Mn–Np pairs at 4.11 Å and half at 6.35 Å", "energy_meV_per_magnetic_atom": -8.9}, {"order": "Mn opposed to Np (spins opposed in all of the Mn–Np pairs at 4.11 Å and all at 6.35 Å)", "energy_meV_per_magnetic_atom": -8.7}, {"order": "parallel spins", "energy_meV_per_magnetic_atom": 0}]}, "ground_state": {"method": "r²SCAN+U+rVV10", "program": "dft", "energy_above_hull_meV_per_atom": 49}, "notes_on_the_results": {"notes": ["By their coarse meshes of k-points, the list's energies can be several meV off.", "Spins are opposed in 1/3 of the Mn–Np pairs at 4.09 Å. The spins form (100) layers 2.0 to 4.1 Å apart, two up and two down.", "This is the lowest state found from 13 collinear starts. The list's distances and energies, per Mn or Np atom, are from rougher runs with fewer k-points, on the structure relaxed from parallel spins. With the two compared states relaxed and with the full k-points, this state lies 27 meV per Mn or Np atom below parallel spins. The list leaves out further states, from −6.1 up.", "In its magnetic order, a distortion strains the crystal by up to 0.4% and shifts atoms by up to 0.02 Å, which is averaged out in the structure that is given."]}}